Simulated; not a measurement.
{"formula": "AgIO3", "space_group": "Pbca", "property": "an insulator's quasiparticle gap, as photoemission measures it", "method": {"name": "G₀W₀, starting from the crystal as relaxed in r²SCAN+rVV10", "program": "dft", "settings": {"start": "HSE06"}, "as_run": ["G₀W₀ from HSE06, by the DFT code, on the structure that r²SCAN+rVV10 relaxed in the DFT code, with the screening's full dependence on frequency and without spin–orbit coupling or phonons."], "by_quantity": ["band gap, least direct gap: G₀W₀ from HSE06"], "in_general": "One step of many-body perturbation theory corrects a starting functional's band edges for screened exchange and correlation. Excitons, phonons and spin–orbit coupling, which usually lower absorption edges, are left out. Started from r²SCAN it averaged 0.1 eV above 24 simple solids' measured gaps, and started from HSE06 0.3, scattering by 0.2. Those tests extrapolated the basis, where this calculation takes the DFT code's correction for it, and their errors needn't hold where compact d or f levels form a band edge. The DFT code calculates the quasiparticle levels. Our own scripts extrapolate them in k-points, apply the DFT code's correction for the incomplete basis, interpolate the corrections onto the crystal's denser bands, and for heavy atoms may estimate spin–orbit coupling from its effect in r²SCAN."}, "notes": ["G₀W₀ from HSE06, by the DFT code, on the structure that r²SCAN+rVV10 relaxed in the DFT code, with the screening's full dependence on frequency and without spin–orbit coupling or phonons."], "caution": "Some of these results are doubtful; see the notes after them.", "structure": {"cell": {"a": 5.367, "b": 7.411, "c": 15.127}, "sites": [["Ag", "8c", 0.2399, 0.1543, 0.2109], ["I", "8c", 0.2243, 0.5969, 0.9189], ["O", "8c", 0.0133, 0.7099, 0.4137], ["O", "8c", 0.0164, 0.5778, 0.0878], ["O", "8c", 0.1719, 0.0968, 0.8037]], "relaxed_in": "r²SCAN+rVV10", "starting_structure": "a calculated one from the Materials Project"}, "values": {"band_gap_by_G₀W₀_from_HSE06_in_eV": 4.93, "least_direct_gap_by_G₀W₀_from_HSE06_in_eV": 5.0, "excess_of_the_least_direct_gap_over_the_band_gap_by_G₀W₀_from_HSE06_in_eV": 0.07}, "notes_on_the_results": {"notes": ["Band gap by G₀W₀: 4.93 eV, indirect, from a point near k = (0, 0.33, 0) to Γ. At their nearest, the two edges' k-points lie 0.28 Å⁻¹ apart. The least direct gap is 5.00 eV, at Γ. Here k is in the reciprocal axes of the conventional cell.", "In HSE06, G₀W₀'s two edge states lie 3.83 eV apart. With bare exact exchange in place of HSE06's exchange and correlation they would lie 11.8 eV apart, so screening takes back 6.9 eV. The quasiparticles' weights Z are 0.78 at the top and 0.83 at the bottom.", "Convergence: 18 k-points, with the screening and the empty bands cut off at 100 eV, give an unconverged 4.37 eV between the final edge states. Extrapolating the mesh, from 6 and 18 points, changes that by +0.01 eV. The DFT code's own correction for the incomplete basis, taken from two further runs on that finer mesh, one without it and one with it and with the program's own choice of bands and screening cutoff, changes those states' separation by +0.55 eV. The numerical error is about ±0.25 eV, mostly from the basis. That error's share from the basis isn't measured for this crystal, but is taken as 40% of the correction, and at least 0.25 eV.", "The compact d levels of Ag converge very slowly with the basis in GW, so where they form a band edge, the gap rests on the DFT code's correction for that basis, and may be off by a few tenths of an eV. Spin–orbit coupling narrows r²SCAN's gap by 0.05 eV."], "on_the_method": {"caveats": ["The compact d levels of Ag converge very slowly with the basis in GW, so where they form a band edge, the gap rests on the DFT code's correction for that basis, and may be off by a few tenths of an eV.", "The numerical error is about ±0.25 eV, mostly from the basis. That error's share from the basis isn't measured for this crystal, but is taken as 40% of the correction, and at least 0.25 eV."], "uncertainty_of_the_calculation": {"band gap": "0.25 eV"}}}, "run_times": {"this_calculation": ["G₀W₀@HSE06 quasiparticle energies with their ground state (40 atoms, 6 k-points, 1,582 bands, 100 eV screening cutoff): 3.4 min on 16 vCPUs (AMD EPYC).", "G₀W₀@HSE06 quasiparticle energies with their ground state (40 atoms, 18 k-points, 1,582 bands, 100 eV screening cutoff): 6.0 min on 60 vCPUs (AMD EPYC).", "G₀W₀@HSE06 quasiparticle energies without the basis correction, with their ground state (40 atoms, 18 k-points, 1,582 bands, 100 eV screening cutoff): 10 min on 60 vCPUs (Intel Xeon).", "G₀W₀@HSE06 quasiparticle energies with the basis correction, with their ground state (40 atoms, 18 k-points, 1,026 bands, 100 eV screening cutoff): 2.0 min on 60 vCPUs (Intel Xeon).", "r²SCAN+rVV10 single point with band energies (40 atoms, 18 k-points, bands at 7 k-points): 30 s on 16 vCPUs (Intel Xeon).", "r²SCAN single point (40 atoms, 18 k-points): 33 s on 4 vCPUs (AMD EPYC).", "r²SCAN single point (40 atoms, 64 k-points): 38 s on 16 vCPUs (Intel Xeon).", "r²SCAN single point with band energies, 2 runs (40 atoms, 18 k-points): 20 s (bands at 11 k-points) and 56 s (bands at 49 k-points) on 16 vCPUs (AMD EPYC).", "r²SCAN single point with band energies (40 atoms, 18 k-points, bands at 2 k-points): 29 s on 4 vCPUs (AMD EPYC).", "r²SCAN+SOC single point with band energies (40 atoms, 18 k-points, with a search for the band edges over many further k-points): 1.8 min on 16 vCPUs (AMD EPYC).", "Together these used 20 vCPU-hours."]}}